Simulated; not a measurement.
{"formula": "C12H16N6Zn", "space_group": "Fddd", "property": "phonon spectrum", "method": {"name": "harmonic phonons by finite displacements in r²SCAN+rVV10", "program": "The DFT code for the forces and phonopy 4.13 for the interpolation, with our own scripts for the force constants and sums", "known_error": "In our tests of r²SCAN on insulators without moments, the highest optical frequency at Γ, without any longitudinal shift, was typically 1.3% from the measured one (91 crystals) and the entropy at 298 K 1.2% (62), with nine in ten within about 6 and 4%, but one soft polar mode was 30% too low."}, "notes": ["The force constants are from frozen waves at 5 distinct wavevectors, on a superlattice that is at least 14 Å across.", "The LO–TO splitting is from Born charges and ε∞ found by perturbation theory with r²SCAN.", "The sums over the modes are given whether or not the crystal survives to each temperature, and leave out anharmonicity and thermal expansion.", "The low modes, which move whole molecules or free atoms against one another, weren't tested against measurement.", "An instability between the calculated wavevectors could be missed, as could a weak one to a uniform strain.", "The Debye temperature is that of a Debye spectrum with the same mean frequency, and can lie far from the usual one, which rests on the sound waves.", "The dispersion's lines are in the reciprocal axes of the conventional cell, and run from Γ up to the wave that doubles the primitive cell. A point with * is interpolated, which is least sure for the lowest branches, and can make a real mode imaginary. At ζ = 0 the longitudinal modes have their shift for that direction. Only the lowest and the highest modes are listed, and … stands for the rest.", "Wavevectors q are in the reciprocal axes of the conventional cell. After ≡ comes the shortest equivalent one.", "The remaining notes are on the crystal's structure and ground state.", "In a crystal of molecules, the gap in r²SCAN+rVV10 was typically 35 to 45% narrower than by G₀W₀ in our tests."], "caution": "Some of these results are doubtful; see the notes after them.", "structure": {"origin_choice": 2, "cell": {"a": 7.293, "b": 16.014, "c": 21.84}, "sites": [["Zn", "8a", 0.125, 0.125, 0.125], ["C", "16g", 0.125, 0.125, 0.2757], ["C", "16g", 0.125, 0.125, 0.3399], ["C", "32h", 0.0367, 0.0123, 0.7133], ["C", "32h", 0.0374, 0.0557, 0.2464], ["N", "16g", 0.125, 0.125, 0.3933], ["N", "32h", 0.0203, 0.0495, 0.187], ["H", "32h", 0.0383, 0.2443, 0.4246], ["H", "32h", 0.0744, 0.2923, 0.9379], ["H", "32h", 0.1064, 0.0593, 0.7407], ["H", "32h", 0.1325, 0.2635, 0.5701]], "relaxed_in": "r²SCAN+rVV10", "starting_structure": "a measured one from the Crystallography Open Database"}, "values": {"has_imaginary_modes": null, "highest_frequency_cm-1": 3444, "optical_frequencies_at_gamma_cm-1": [49, 51, 61, 66, 72, 73, 77, 80, 83, 87, 89, 99, 116, 119, 120, 128, 129, 142, 146, 150, 156, 160, 163, 169, 173, 176, 177, 179, 185, 188, 190, 191, 199, 200, 200, 200, 201, 204, 215, 220, 224, 229, 233, 233, 239, 239, 246, 261, 265, 300, 301, 307, 309, 317, 317, 411, 413, 420, 421, 460, 460, 464, 471, 541, 543, 545, 546, 549, 550, 550, 554, 578, 580, 585, 589, 590, 592, 602, 603, 643, 646, 646, 650, 656, 659, 666, 667, 743, 744, 744, 745, 836, 840, 843, 848, 851, 854, 862, 863, 934, 936, 939, 942, 1022, 1022, 1023, 1025, 1041, 1044, 1045, 1046, 1046, 1049, 1051, 1051, 1060, 1061, 1062, 1063, 1169, 1169, 1171, 1174, 1271, 1271, 1274, 1275, 1295, 1298, 1303, 1309, 1371, 1377, 1377, 1377, 1382, 1383, 1388, 1394, 1439, 1441, 1441, 1445, 1445, 1450, 1450, 1454, 1456, 1458, 1458, 1461, 1461, 1466, 1466, 1470, 1472, 1478, 1482, 1497, 1502, 1506, 1510, 1513, 1528, 1535, 1544, 1548, 1603, 1615, 1624, 1651, 2210, 2215, 2220, 2224, 3023, 3024, 3024, 3024, 3025, 3025, 3026, 3026, 3089, 3089, 3090, 3090, 3090, 3090, 3091, 3091, 3142, 3142, 3143, 3143, 3149, 3150, 3150, 3151, 3431, 3431, 3431, 3431, 3435, 3435, 3443, 3444], "frequencies_at_zone_boundary_cm-1": {"q = (0, 0, 1)": [24, 24, 30, 30, 63, 63, 66, 66, 72, 72, 86, 86, 96, 96, 109, 109, 123, 123, 124, 124, 142, 142, 149, 149, 160, 160, 166, 166, 174, 174, 184, 184, 191, 191, 194, 194, 197, 197, 203, 203, 214, 214, 217, 217, 231, 231, 238, 238, 246, 246, 269, 269, 298, 298, 311, 311, 314, 314, 413, 413, 420, 420, 458, 458, 472, 472, 542, 542, 545, 545, 550, 550, 552, 552, 580, 580, 586, 586, 595, 595, 598, 598, 644, 644, 648, 648, 658, 658, 667, 667, 743, 743, 745, 745, 838, 838, 847, 847, 852, 852, 862, 862, 935, 935, 940, 940, 1022, 1022, 1025, 1025, 1042, 1042, 1047, 1047, 1048, 1048, 1050, 1050, 1060, 1060, 1063, 1063, 1169, 1169, 1175, 1175, 1273, 1273, 1274, 1274, 1296, 1296, 1306, 1306, 1373, 1373, 1380, 1380, 1381, 1381, 1391, 1391, 1440, 1440, 1445, 1445, 1448, 1448, 1451, 1451, 1454, 1454, 1460, 1460, 1465, 1465, 1468, 1468, 1480, 1480, 1490, 1490, 1504, 1504, 1508, 1508, 1535, 1535, 1544, 1544, 1613, 1613, 1648, 1648, 2217, 2217, 2226, 2226, 3023, 3023, 3024, 3024, 3025, 3025, 3026, 3026, 3089, 3089, 3090, 3090, 3090, 3090, 3091, 3091, 3142, 3142, 3143, 3143, 3149, 3149, 3151, 3151, 3431, 3431, 3431, 3431, 3439, 3439, 3443, 3443], "q = (0, 1, 0)": [29, 29, 45, 45, 60, 60, 69, 69, 73, 73, 90, 90, 102, 102, 108, 108, 116, 116, 135, 135, 139, 139, 154, 154, 159, 159, 172, 172, 176, 176, 182, 182, 189, 189, 193, 193, 200, 200, 208, 208, 212, 212, 230, 230, 232, 232, 235, 235, 242, 242, 268, 268, 297, 297, 305, 305, 321, 321, 413, 413, 421, 421, 457, 457, 464, 464, 543, 543, 544, 544, 550, 550, 553, 553, 580, 580, 587, 587, 597, 597, 597, 597, 644, 644, 648, 648, 662, 662, 672, 672, 737, 737, 737, 737, 838, 838, 847, 847, 852, 852, 863, 863, 936, 936, 942, 942, 1010, 1010, 1012, 1012, 1042, 1042, 1046, 1046, 1046, 1046, 1051, 1051, 1080, 1080, 1080, 1080, 1166, 1166, 1168, 1168, 1271, 1271, 1272, 1272, 1298, 1298, 1312, 1312, 1373, 1373, 1380, 1380, 1380, 1380, 1390, 1390, 1440, 1440, 1444, 1444, 1448, 1448, 1451, 1451, 1456, 1456, 1456, 1456, 1466, 1466, 1471, 1471, 1474, 1474, 1484, 1484, 1509, 1509, 1515, 1515, 1534, 1534, 1552, 1552, 1605, 1605, 1634, 1634, 2214, 2214, 2219, 2219, 3024, 3024, 3024, 3024, 3025, 3025, 3025, 3025, 3089, 3089, 3090, 3090, 3090, 3090, 3091, 3091, 3143, 3143, 3143, 3143, 3150, 3150, 3150, 3150, 3432, 3432, 3433, 3433, 3437, 3437, 3442, 3442], "q = (1/2, 1/2, 1/2)": [36, 44, 45, 56, 60, 62, 62, 69, 73, 81, 86, 90, 93, 106, 109, 110, 117, 123, 127, 128, 133, 139, 150, 152, 157, 158, 171, 172, 177, 179, 180, 183, 184, 188, 196, 198, 199, 199, 202, 205, 208, 214, 216, 222, 232, 234, 238, 238, 243, 247, 268, 269, 295, 298, 307, 309, 317, 319, 413, 413, 420, 421, 455, 459, 467, 469, 543, 543, 544, 544, 550, 551, 551, 552, 579, 581, 586, 587, 593, 595, 598, 601, 646, 646, 648, 648, 660, 660, 669, 670, 737, 737, 744, 744, 841, 844, 848, 849, 852, 852, 860, 860, 936, 936, 940, 941, 1010, 1011, 1023, 1023, 1042, 1044, 1044, 1046, 1048, 1050, 1050, 1050, 1061, 1062, 1079, 1081, 1165, 1169, 1171, 1171, 1271, 1271, 1273, 1274, 1297, 1298, 1307, 1309, 1373, 1375, 1377, 1380, 1380, 1383, 1389, 1391, 1439, 1439, 1445, 1448, 1448, 1449, 1452, 1452, 1455, 1457, 1458, 1460, 1461, 1464, 1465, 1468, 1474, 1480, 1483, 1486, 1507, 1507, 1510, 1512, 1534, 1535, 1543, 1550, 1609, 1613, 1629, 1635, 2214, 2215, 2217, 2220, 3024, 3024, 3024, 3025, 3025, 3025, 3026, 3026, 3089, 3090, 3090, 3090, 3090, 3091, 3091, 3091, 3142, 3143, 3143, 3144, 3149, 3150, 3150, 3150, 3431, 3431, 3432, 3433, 3436, 3437, 3442, 3442], "q = (1, 0, 0) ≡ (0, 1, 1)": [43, 43, 44, 44, 53, 53, 64, 64, 81, 81, 97, 97, 101, 101, 114, 114, 115, 115, 127, 127, 142, 142, 149, 149, 159, 159, 168, 168, 172, 172, 186, 186, 190, 190, 194, 194, 203, 203, 204, 204, 213, 213, 227, 227, 233, 233, 234, 234, 244, 244, 272, 272, 295, 295, 307, 307, 318, 318, 413, 413, 421, 421, 454, 454, 468, 468, 543, 543, 543, 543, 550, 550, 552, 552, 582, 582, 586, 586, 595, 595, 598, 598, 646, 646, 647, 647, 662, 662, 671, 671, 736, 736, 737, 737, 838, 838, 847, 847, 852, 852, 863, 863, 937, 937, 941, 941, 1010, 1010, 1012, 1012, 1042, 1042, 1045, 1045, 1048, 1048, 1049, 1049, 1080, 1080, 1080, 1080, 1166, 1166, 1168, 1168, 1271, 1271, 1272, 1272, 1298, 1298, 1310, 1310, 1374, 1374, 1377, 1377, 1384, 1384, 1389, 1389, 1439, 1439, 1444, 1444, 1447, 1447, 1451, 1451, 1456, 1456, 1458, 1458, 1468, 1468, 1470, 1470, 1479, 1479, 1481, 1481, 1508, 1508, 1513, 1513, 1538, 1538, 1546, 1546, 1616, 1616, 1630, 1630, 2218, 2218, 2218, 2218, 3024, 3024, 3024, 3024, 3025, 3025, 3025, 3025, 3089, 3089, 3090, 3090, 3091, 3091, 3091, 3091, 3143, 3143, 3143, 3143, 3150, 3150, 3150, 3150, 3432, 3432, 3433, 3433, 3438, 3438, 3440, 3440]}, "dispersion_cm-1": {"(ζ, 0, 0)": {"ζ = 0": [0, 0, 0, 49, 51, 61, 66, 72, 75, 77, 80, 83, 87, 89, 99, 116, 119, "…", 3433, 3435, 3435, 3443, 3444], "ζ = 1/2*": [30, 37, 52, 54, 58, 66, 68, 70, 72, 72, 88, 92, 96, 101, 112, 113, "…", 3433, 3435, 3436, 3442, 3443], "ζ = 1": [43, 43, 44, 44, 53, 53, 64, 64, 81, 81, 97, 97, 101, 101, 114, 114, 115, 115, 127, 127, 142, 142, 149, 149, 159, 159, 168, 168, 172, 172, "…", 3150, 3150, 3432, 3432, 3433, 3433, 3438, 3438, 3440, 3440]}, "(0, ζ, 0)": {"ζ = 0": [0, 0, 0, 49, 51, 62, 66, 72, 73, 77, 80, 83, 87, 89, 99, 116, 120, "…", 3435, 3435, 3441, 3443, 3444], "ζ = 1/2*": [18, 19, 44, 47, 57, 60, 62, 66, 72, 76, 83, 90, 93, 98, 103, "…", 3434, 3435, 3441, 3441, 3443], "ζ = 1": [29, 29, 45, 45, 60, 60, 69, 69, 73, 73, 90, 90, 102, 102, 108, 108, 117, 117, 135, 135, 139, 139, 154, 154, 159, 159, 172, 172, 176, 176, "…", 3150, 3150, 3432, 3432, 3433, 3433, 3437, 3437, 3442, 3442]}, "(0, 0, ζ)": {"ζ = 0": [0, 0, 0, 49, 51, 61, 66, 72, 73, 77, 80, 83, 87, 89, 99, 116, 119, "…", 3431, 3435, 3442, 3443, 3444], "ζ = 1/2*": [12, 12, 38, 40, 45, 64, 69, 71, 72, 73, 82, 88, 89, 94, 99, "…", 3431, 3436, 3442, 3442, 3443], "ζ = 1": [24, 24, 30, 30, 63, 63, 66, 66, 72, 72, 86, 86, 96, 96, 109, 109, 123, 123, 124, 124, 142, 142, 149, 149, 160, 160, 166, 166, 174, 174, "…", 3151, 3151, 3431, 3431, 3431, 3431, 3439, 3439, 3443, 3443]}}, "density_of_states": {"bin_width_cm-1": 200, "percent_of_modes": [18, 10, 11, 6, 6, 10, 8, 13, 2, 0, 0, 2, 0, 0, 0, 11, 0, 4]}, "mean_frequency_cm-1": 1154, "mean_frequency_by_element_cm-1": {"Zn": 180, "C": 834, "N": 610, "H": 1658}, "debye_temperature_of_the_mean_frequency_K": 2214, "widest_gap_cm-1": 795, "branch_groups": [{"branches": 50, "range_cm-1": [0, 248], "kinetic_energy_percent": {"C": 35, "N": 33, "H": 24}}, {"branches": 2, "range_cm-1": [261, 273], "kinetic_energy_percent": {"C": 48, "N": 21, "Zn": 17, "H": 14}}, {"branches": 6, "range_cm-1": [294, 321], "kinetic_energy_percent": {"C": 52, "H": 24, "Zn": 14}}, {"branches": 4, "range_cm-1": [411, 421], "kinetic_energy_percent": {"C": 52, "N": 31, "H": 17}}, {"branches": 4, "range_cm-1": [453, 472], "kinetic_energy_percent": {"C": 55, "N": 27, "H": 14}}, {"branches": 8, "range_cm-1": [541, 554], "kinetic_energy_percent": {"C": 71, "H": 16, "N": 13}}, {"branches": 8, "range_cm-1": [578, 603], "kinetic_energy_percent": {"N": 55, "C": 37}}, {"branches": 4, "range_cm-1": [643, 650], "kinetic_energy_percent": {"C": 66, "H": 25}}, {"branches": 4, "range_cm-1": [656, 672], "kinetic_energy_percent": {"C": 53, "N": 27, "H": 19}}, {"branches": 4, "range_cm-1": [736, 745], "kinetic_energy_percent": {"C": 38, "N": 37, "H": 24}}, {"branches": 8, "range_cm-1": [836, 863], "kinetic_energy_percent": {"H": 87}}, {"branches": 4, "range_cm-1": [934, 942], "kinetic_energy_percent": {"C": 60, "H": 21, "N": 19}}, {"branches": 4, "range_cm-1": [1010, 1025], "kinetic_energy_percent": {"H": 61, "C": 31}}, {"branches": 8, "range_cm-1": [1041, 1051], "kinetic_energy_percent": {"H": 58, "C": 40}}, {"branches": 4, "range_cm-1": [1060, 1081], "kinetic_energy_percent": {"H": 57, "C": 42}}, {"branches": 4, "range_cm-1": [1165, 1176], "kinetic_energy_percent": {"C": 63, "H": 30}}, {"branches": 4, "range_cm-1": [1271, 1275], "kinetic_energy_percent": {"C": 71, "N": 16, "H": 13}}, {"branches": 4, "range_cm-1": [1295, 1312], "kinetic_energy_percent": {"H": 55, "C": 42}}, {"branches": 8, "range_cm-1": [1371, 1394], "kinetic_energy_percent": {"H": 80, "C": 20}}, {"branches": 24, "range_cm-1": [1437, 1516], "kinetic_energy_percent": {"H": 75, "C": 19}}, {"branches": 4, "range_cm-1": [1528, 1552], "kinetic_energy_percent": {"C": 56, "N": 22, "H": 22}}, {"branches": 4, "range_cm-1": [1603, 1651], "kinetic_energy_percent": {"C": 69, "N": 22}}, {"branches": 4, "range_cm-1": [2210, 2228], "kinetic_energy_percent": {"C": 64, "N": 36}}, {"branches": 8, "range_cm-1": [3023, 3026], "kinetic_energy_percent": {"H": 97}}, {"branches": 8, "range_cm-1": [3089, 3091], "kinetic_energy_percent": {"H": 91}}, {"branches": 8, "range_cm-1": [3142, 3151], "kinetic_energy_percent": {"H": 91}}, {"branches": 8, "range_cm-1": [3431, 3444], "kinetic_energy_percent": {"H": 93}}], "zero_point_energy_meV_per_atom": 214.6, "vibrational_free_energy_meV_per_atom": {"50 K": 214, "100 K": 213, "200 K": 208, "298 K": 198, "600 K": 150, "1000 K": 50}, "vibrational_entropy_J_per_K_mol_atoms": {"50 K": 1.2, "100 K": 3.3, "200 K": 7.4, "298 K": 10.8, "600 K": 19.5, "1000 K": 28.4}, "isochoric_heat_capacity_J_per_K_mol_atoms": {"50 K": 2.0, "100 K": 4.4, "200 K": 7.4, "298 K": 9.8, "600 K": 15.3, "1000 K": 19.2}, "isochoric_specific_heat_at_298_K_J_per_g_K": 1.11, "mean_on_site_force_constant_N_per_m": {"Zn": 202, "C": 803, "N": 655, "H": 235}, "rms_displacement_along_one_axis_at_298_K_Å": null, "rms_displacement_along_one_axis_at_0_K_Å": null, "rms_displacement_by_axis_at_298_K_Å": null}, "ground_state": {"method": "r²SCAN+rVV10", "program": "dft", "energy_above_hull_meV_per_atom": 150, "magnetic_order": "none"}, "notes_on_the_results": {"notes": ["The mode of 24 cm⁻¹ at the zone-boundary point q = (0, 0, 1) is within the calculation's noise of zero, and so might be imaginary.", "The optical frequencies at Γ are without the shift of the longitudinal modes, which takes none above the highest.", "The zone's boundary is listed only where a wave doubles the cell. The softest mode there has 42% of its kinetic energy on C, 29% on N and 23% on Zn, and moves the atoms mostly along a.", "A mode at Γ or on the zone's boundary is too soft, beside the calculation's noise, to be sure of its frequency or that it's real, so the displacements are unsettled and may be far off, and the sums at 50 to 200 K are less sure than the rest.", "The remaining notes are on the crystal's structure and ground state.", "Its volume ends 6% smaller than in the measured structure from which it began. The calculation leaves out thermal and zero-point expansion."]}, "run_times": {"this_property": ["r²SCAN+rVV10 single point, 246 runs: from 7 s (70 atoms, 24 k-points) to 90 s (140 atoms, 12 k-points) on 16 vCPUs, summing to 82 min.", "r²SCAN DFPT permittivity and Born charges with their ground state (70 atoms, 24 k-points, further k-points of its own for the field's response): 33 s on 16 vCPUs (Intel Xeon).", "phonopy, phonon spectrum and thermal properties from given force constants (70 atoms): 55 s on 4 vCPUs (AMD EPYC).", "phonopy, phonon density of states from given force constants (70 atoms): 21 s on 4 vCPUs (AMD EPYC).", "phonopy, phonon dispersion from given force constants (70 atoms): 4 s on 4 vCPUs (AMD EPYC).", "Together these used 22 vCPU-hours."]}}